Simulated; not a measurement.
{"formula": "Mg6Au5Zn", "space_group": "Immm", "property": "electric field gradients and quadrupole couplings", "method": {"name": "r²SCAN", "program": "dft", "known_error": "In our tests on 74 crystals, 83 quadrupole couplings of various elements lay typically 10% from the measured ones, and within 25% four times in five, though small ones can be far off."}, "notes": ["Spin–orbit coupling is left out, which can move the gradients at and beside Au. In our tests it moved some heavy elements' by next to nothing, and Bi's in Bi₂Se₃ by over half."], "caution": "Some of these results are doubtful; see the notes after them.", "structure": {"cell": {"a": 4.606, "b": 6.566, "c": 13.862}, "sites": [["Mg", "4g", 0, 0.2427, 0], ["Mg", "8l", 0, 0.2533, 0.3312], ["Au", "2b", 0, 0.5, 0.5], ["Au", "4i", 0, 0, 0.1685], ["Au", "4j", 0.5, 0, 0.3415], ["Zn", "2c", 0.5, 0.5, 0]], "relaxed_in": "r²SCAN", "starting_structure": "a calculated one from the Alexandria database"}, "values": {"sites": null}, "ground_state": {"method": "r²SCAN", "program": "dft", "energy_above_hull_meV_per_atom": 11, "magnetic_order": "none"}, "notes_on_the_results": {"notes": ["The gradients are for atoms at rest. Vzz is the tensor's principal value of largest size, in 10²¹ V/m², and η its asymmetry. C_Q is the size of eQVzz/h, for ¹⁹⁷Au, which has spin 3/2 and Q = +547 mb (Stone, IAEA, INDC(NDS)-0833, 2021). A site's number counts its element's sites in the structure's order. None is given as a value, since a gradient at Au didn't settle.", "The gradient at Au1 didn't settle, since its Vzz of about +1.46 changes by 0.68 on a coarser mesh of k-points.", "The gradient at Au2 didn't settle, since its Vzz of about +0.47 changes by 0.88 on a coarser mesh of k-points.", "The gradient at Au3 didn't settle, since its Vzz of about −0.45 changes by 0.86 on a coarser mesh of k-points.", "Vzz at other sites: Mg1 −0.36 (with η = 0.91, so of unsure sign), Mg2 +0.43, Zn −0.17. Vzz at Zn is unsure, since it changes much with the k-points.", "At another element's site that isn't called unsure, a coarser mesh of k-points may change the gradient by up to a quarter, or by 0.04 × 10²¹ V/m² where it is small.", "The remaining notes are on the crystal's structure and ground state.", "The crystal's relaxation began in space group C2/m with 12 atoms in the primitive cell, and ended within 0.03 Å of the higher symmetry of space group Immm."]}, "run_times": {"this_property": ["r²SCAN single point with electric field gradients, 2 runs (12 atoms, 800 eV cutoff): 33 s (432 k-points) and 69 s (960 k-points) on 16 vCPUs (AMD EPYC)."]}}